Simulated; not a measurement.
{"formula": "SrAuTeO6", "space_group": "C2", "property": "electric field gradients and quadrupole couplings", "method": {"name": "r²SCAN", "program": "dft", "known_error": "These runs use the DFT code's usual PAW data, as the ground state did."}, "notes": ["The gradients are for atoms at rest. Vzz is the tensor's principal value of largest size. A coupling is the size of eQVzz/h, for the isotope's tabulated quadrupole moment Q (Stone, IAEA, INDC(NDS)-0833, 2021). A site's number counts its element's sites in the structure's order.", "Spin–orbit coupling is left out, which can move the gradients at and beside Au and Te. In our tests it moved some heavy elements' by next to nothing, and Bi's in Bi₂Se₃ by over half.", "The gradients are those of the magnetic state, whose order, uneven filling of the orbitals or slight distortion can give a site a gradient or an asymmetry that the structure's symmetry forbids. Where it makes a site's atoms differ, the largest is given. An NQR line leaves out the hyperfine field of that order, which would split it.", "The remaining notes are on the crystal's structure and ground state.", "r²SCAN can choose the wrong magnetic order, or give one to a crystal that really has none."], "caution": "The crystal's structure or ground state is in some doubt; see the notes after the results.", "structure": {"cell": {"a": 5.429, "b": 9.096, "c": 5.359, "beta": 91.46}, "sites": [["Sr", "2a", 0, 0, 0], ["Au", "2b", 0, 0.6715, 0.5], ["Te", "2b", 0, 0.3366, 0.5], ["O", "4c", 0.129, 0.5008, 0.7012], ["O", "4c", 0.1546, 0.2026, 0.725], ["O", "4c", 0.1963, 0.8279, 0.6903]], "relaxed_in": "r²SCAN", "starting_structure": "a calculated one from the Alexandria database"}, "values": {"sites": {"Sr": {"Vzz_1e21_V_per_m2": -4.65, "asymmetry": 0.3, "isotope": "87Sr", "quadrupole_coupling_size_MHz": 34.3, "highest_NQR_line_MHz": 5.67}, "Au": {"Vzz_1e21_V_per_m2": -9.64, "asymmetry": 0.72, "Vzz_axis": "at 89° to its shortest bond (to O)", "isotope": "197Au", "quadrupole_coupling_size_MHz": 127, "highest_NQR_line_MHz": 69.0}, "Te": {"Vzz_1e21_V_per_m2": 6.38, "asymmetry": 0.06}, "O1": {"Vzz_1e21_V_per_m2": -13.8, "asymmetry": 0.71, "isotope": "17O", "quadrupole_coupling_size_MHz": 8.53, "highest_NQR_line_MHz": 2.37}, "O2": {"Vzz_1e21_V_per_m2": -10.7, "asymmetry": 0.77, "isotope": "17O", "quadrupole_coupling_size_MHz": 6.62, "highest_NQR_line_MHz": 1.82}, "O3": {"Vzz_1e21_V_per_m2": -13.8, "asymmetry": 0.74, "isotope": "17O", "quadrupole_coupling_size_MHz": 8.54, "highest_NQR_line_MHz": 2.36}}}, "ground_state": {"method": "r²SCAN", "program": "dft", "energy_above_hull_meV_per_atom": 78, "magnetic_order": "antiferromagnetic"}, "notes_on_the_results": {"notes": ["By Löwdin's projections in the DFT code, Au's d orbitals hold 8.80 electrons, and dxy + dx²−y² − (dxz + dyz)/2 − dz² is −0.39, with z along the axis of Vzz. These counts move charge from anions to cations, so they compare only between sites with like neighbours, and to about 0.03 electron. A positive imbalance makes Vzz more positive, but uneven p orbitals, which aren't counted, often outweigh it.", "The gradient at Au is less sure than the known error says. Those of linear gold(I) were 11 to 38% too small, and those of square-planar gold(III) up to 1.9 mm/s off, most of all where the measured one is near zero.", "The remaining notes are on the crystal's structure and ground state.", "Without a U, the gap in r²SCAN of a compound with moments on an open d shell can be several times too narrow."]}, "run_times": {"this_property": ["r²SCAN single point with electric field gradients (18 atoms, 144 k-points, spin-polarised): 37 s on 16 vCPUs (Intel Xeon).", "r²SCAN single point (18 atoms, 144 k-points, spin-polarised): 53 s on 16 vCPUs (AMD EPYC).", "Together these used 24 vCPU-minutes."]}}